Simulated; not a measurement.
{"formula": "CaLaGa4", "space_group": "Immm", "property": "relaxed structure and formation energy", "method": {"name": "r²SCAN", "program": "dft", "known_error": "On alloys and other crystals with few anions or none in our tests, it missed measured formation enthalpies by 0.05 eV per atom and volumes by 1.5% on average. Its competing phases and elements may have used any of our builds. Put on one zero, their energies agreed within 0.13 meV per atom in nine of ten, but about one magnetic run in fifty ended in another state."}, "notes": ["A learned potential took the relaxation's first steps, and DFT finished it. No distortion of lower symmetry was looked for, except any that an order of spins or orbitals brings, so the crystal may be unstable against one.", "The hull is built from a list of measured and predicted phases of these elements, in the same method. Most of those were relaxed by a learned potential and then loosely by DFT, which in a few left the potential's cell as it was.", "The states at the Fermi level are averaged over about 0.1 eV.", "The formation energy is relative to fcc Ca, double hcp La and α-Ga.", "Our list of phases has no other structure of this formula, so none was compared."], "structure": {"cell": {"a": 4.284, "b": 7.334, "c": 8.991}, "sites": [["Ca", "2a", 0, 0, 0], ["La", "2c", 0.5, 0.5, 0], ["Ga", "8l", 0, 0.3314, 0.2417]], "relaxed_in": "r²SCAN", "before_relaxation": {"source": "a calculated one from the Alexandria database", "space_group": "Immm", "cell": {"a": 4.339, "b": 7.407, "c": 8.914}, "sites": [["Ca", "2a", 0, 0, 0], ["La", "2c", 0.5, 0.5, 0], ["Ga", "8l", 0, 0.3302, 0.2364]]}}, "values": {"formation_energy_eV_per_atom": -0.693, "energy_above_hull_meV_per_atom": 17, "cohesive_energy_eV_per_atom": 3.59, "band_gap_eV": 0.0, "states_at_fermi_level_per_eV_per_atom": 0.4, "unenhanced_sommerfeld_coefficient_mJ_per_K2_per_mol_of_atoms": 0.93, "density_g_per_cm3": 5.38, "volume_Å3_per_atom": 23.54, "magnetic_order": "none", "dimensions_of_bonding": 3, "is_polar": false, "nearest_neighbours_Å": {"Ga–Ga": 2.46, "Ca–Ga": 3.26, "La–Ga": 3.29}, "neighbours": {"Ca": "12 Ga (4 at 3.26 and 8 at 3.39 Å)", "La": "12 Ga (8 at 3.29 and 4 at 3.36 Å)", "Ga": "3 Ga (2 at 2.46 and 1 at 2.47 Å), 3 Ca (1 at 3.26 and 2 at 3.39 Å) and 3 La (2 at 3.29 and 1 at 3.36 Å)"}, "lowest_mixture_of_other_formulas": [{"formula": "CaGa2", "space_group": "P6_3/mmc", "share_of_atoms": 0.5, "formation_energy_eV_per_atom": -0.601, "structure_is_from": "the Materials Project"}, {"formula": "LaGa2", "space_group": "P6/mmm", "share_of_atoms": 0.5, "formation_energy_eV_per_atom": -0.819, "structure_is_from": "the Materials Project"}], "energy_above_that_mixture_meV_per_atom": 17}, "notes_on_the_results": {"notes": ["No lower state came from starting with parallel or opposed spins."]}, "run_times": {"relaxation_and_ground_state": ["The learned potential PET-MAD, first guess at the structure, which DFT may not use (6 atoms): 14 s on 4 vCPUs (AMD EPYC).", "r²SCAN single point, 6 runs: from 7 s (6 atoms, 256 k-points, light settings) to 21 s (12 atoms, 128 k-points, spin-polarised, light settings) on 4 vCPUs (AMD EPYC), summing to 84 s.", "r²SCAN single point, 3 runs (12 atoms, 128 k-points, spin-polarised, light settings): 9 to 14 s each on 16 vCPUs (AMD EPYC), summing to 34 s.", "r²SCAN relaxation (6 atoms, 288 k-points, 6 steps): 24 s on 4 vCPUs (AMD EPYC).", "r²SCAN single point with band energies (6 atoms, 360 k-points, bands at 286 k-points): 9 s on 16 vCPUs (AMD EPYC).", "Together these used 20 vCPU-minutes."]}}